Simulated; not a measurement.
{"formula": "Zr5CP3", "space_group": "P6_3/mcm", "property": "optical response and colour of a metal", "method": {"name": "r²SCAN", "program": "dft", "known_error": "In our tests on 21 metals, its reflectance near 633 nm missed the measured one by 4 percentage points in the median, but by 19 to 28 in copper, TiN and AuAl₂, and in an earlier test by 38 in VN."}, "notes": ["The spectrum is that of independent particles, without local fields or spin–orbit coupling. The free electrons' damping isn't calculated, but taken as 0.1 eV. The transitions between bands are smeared by 0.1 eV, and their lifetimes, which would smooth peaks and dips, are left out.", "A reflectance is a flat surface's at normal incidence, and the colour is that of its mirror reflection in daylight. They and ε are means over polarisations. The film is free-standing and has that mean ε, and the sunlight is AM1.5G. The sphere is far smaller than the wavelength, and a value for a range is a mean over photon energy.", "The lowest plasmon is taken as the first energy at which ε₁ rises through zero with an ε₂ under 2, or under 5 if that zero is sharp. The strongest peak of energy loss can lie far higher. Over 8 eV ε₁ often grazes zero, so the plasmon can be many eV wide, and another zero could have counted. Its energy hasn't been tested against measurement."], "values": {"unscreened_plasma_energy_of_free_electrons_eV": 2.64, "least_unscreened_plasma_energy_over_polarisations_eV": 2.2, "polarisation_of_plasmon_and_onset": "along c", "lowest_plasmon_eV": 19.71, "interband_onset_eV": null, "reflectance_percent": {"450 nm": 47, "550 nm": 54, "633 nm": 56, "650 nm": 56}, "permittivity_at_633_nm": {"ε1": -0.25, "ε2": 22}, "interband_ε2": {"0.5 eV": 65, "0.75 eV": 40, "1 eV": 36, "1.25 eV": 31, "1.5 eV": 32, "2 eV": 22, "3 eV": 15, "5 eV": 11}, "plasmonic_quality_−ε1/ε2_at_633_nm": 0.01, "colour_CIELAB": {"L*": 78, "a*": -1, "b*": 6, "C*": 6}, "sunlight_absorbed_by_an_opaque_piece_percent": 43, "daylight_through_a_10_nm_film_percent": 23, "width_of_hyperbolic_range_eV": 0.0, "absorption_of_a_small_sphere_in_water_um2_per_um3": {"400 to 700 nm": 15, "700 to 1350 nm": 4.3}, "mean_interband_ε2_from_800_to_2500_nm": 38}, "structure": {"cell": {"a": 7.746, "c": 5.66}, "sites": [["Zr", "4d", "1/3", "2/3", 0], ["Zr", "6g", 0.2368, 0, 0.25], ["C", "2b", 0, 0, 0], ["P", "6g", 0.5981, 0, 0.25]], "relaxed_in": "r²SCAN", "starting_structure": "a guess, made by putting other elements into another crystal's structure, and relaxing or resizing it with learned potentials"}, "ground_state": {"method": "r²SCAN", "program": "dft", "energy_above_hull_meV_per_atom": 81, "magnetic_order": "none"}, "notes_on_the_results": {"notes": ["The free electrons' plasma energy is 2.64 eV (2.2 across c and 3.3 along c). The plasmon is given for light polarised along c, where the crystal conducts best. That polarisation's ε₁ first rises through zero at 1.42 eV, but with an ε₂ of 24 that is too damped to count as a plasmon. The lowest zero that is sharp, or has little loss, is the plasmon at 19.71 eV.", "For light polarised along c, the ε₂ of the transitions between bands is already over 1 at 0.3 eV, the lowest energy that is looked at, so no onset is given. A clear window, in which it stays under 1 just above the plasmon, is looked for only where the plasmon lies under 5 eV.", "At 633 nm, by axis, ε is −1.7 + 22i across c and 2.8 + 22i along c. Depending on the polarisation, it reflects 57% across c and 53% along c, a contrast of 3 points by the unrounded values.", "The absorption of a small sphere of it in water has no strong, clear peak between 0.5 and 5 eV, but rises to 41 μm² per μm³ by 5 eV. The sphere's plasmon needs ε₁ near −3.5 and a small ε₂.", "From 5.23 eV to 6.19 eV, ε₁ is negative for one polarisation and positive for another, and that is the widest of several such stretches. But to count as hyperbolic it has to be larger in size than ε₂ in both, and no such range is 0.05 eV wide. Within that stretch it comes nearest at 5.58 eV, where ε is 1.8 + 10i across c and −1.8 + 9.7i along c."]}, "run_times": {"this_property": ["r²SCAN single point with independent-particle optics (18 atoms, 288 k-points, 220 bands, k·p interpolation between the k-points): 2.1 min on 4 vCPUs (AMD EPYC)."]}}